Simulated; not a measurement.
{"material": "amorphous B₆₄Ca₃₆ oxide", "family": "silicate glasses and oxynitrides", "design": {"base": "B", "second": "Ca", "second_percent": 36, "third": null, "third_percent": 0, "fourth": null, "fourth_percent": 0, "nitrogen": 0}, "nominal_atomic_percent": {"B": 27.59, "Ca": 15.52, "O": 56.9}, "method": "One cell of this glass, which learned potentials quenched from the melt and DFT then relaxed. One cell's values scatter about the glass's. Springs kept the hot anions from pairing. So fast a quench leaves more disorder than a real glass has, and the composition may really crystallise or unmix. VASP then calculated the cells in r²SCAN+rVV10 at one k-point, without spin. A cell counts as relaxed if no force is over 0.15 eV/Å. A learned potential proposes how the ions follow a strain or a field, and directions in which it slides are pinned. That can leave one cell's modulus a fifth too high. The moduli are Voigt's averages, an upper bound. Neighbours are counted within 1.32 times the cation's usual distance to its three nearest anions, and their means are over the cations. The mean bond length averages each kind of bond's median. The formation energy is from the elements' crystals and molecules, whose runs had their own cutoff and k-meshes, with no correction. The electrons' responses are plain r²SCAN's. The spectrum is of independent electrons on a finer mesh, with the empty bands raised by HSE06's shift. Tauc's line is fitted where α is 30,000 to 200,000 per cm, and no gap is given where it ends well below the cells' lowest transitions. The index is at 633 nm, from ε∞ in a finite field, with that spectrum's dispersion.", "check_against_measurements": {"summary": "Against measurements on dense films and bulk glasses of oxides and oxynitrides, this method's mean error, and its root-mean-square error in a change, were: density 1% low and 5% (45 cases); Young's modulus 18% low and 21% (29 cases); index 1% high and 3% (34 cases); dielectric constant κ 3% low and 37% (76 cases); Tauc gap 13% low and 23% (31 cases, and 1 with no value). Over amorphous materials of all sorts, they were 1% high and 2% for 50 bond lengths, and 1% high and 13% for 53 coordination numbers. No formation energy or thermal conductivity was compared.", "properties": {"density": {"bar": "met", "least_change_taken_as_resolved": "12%"}, "Young's modulus": {"bar": "missed, with an error in a change of 21% (23% among films), against a bar of 11% and 64% for predicting no change", "least_change_taken_as_resolved": "26%"}, "refractive index": {"bar": "missed, with an error in a change of 4.1% among films, against a bar of 3.5% and 19% for predicting no change", "least_change_taken_as_resolved": "7%"}, "dielectric constant κ": {"bar": "missed, with an error in a change of 37% (45% among films), against a bar of 15% and 90% for predicting no change", "least_change_taken_as_resolved": "57%"}, "Tauc gap": {"bar": "missed, with an error in a change of 23%, against a bar of 9% and 39% for predicting no change", "least_change_taken_as_resolved": "26%"}, "mean bond length": {"bar": "missed, with an error in a change of 2.7% among films, against a bar of 2% and 22% for predicting no change", "least_change_taken_as_resolved": "4%"}, "mean coordination number": {"bar": "missed, with an error in a change of 13% (15% among films), against a bar of 10% and 69% for predicting no change", "least_change_taken_as_resolved": "17%"}}}, "atoms_in_the_cell": {"B": 28, "Ca": 15, "O": 57}, "density_g_per_cm3": 2.583, "youngs_modulus_gpa": 67.888, "mean_coordination": 4.372, "mean_bond_length_angstrom": 1.951, "formation_energy_ev_per_atom": -2.877, "static_dielectric_constant": 8.041, "refractive_index": 1.625, "tauc_gap_ev": 6.977, "bulk_modulus_gpa": 53.457, "shear_modulus_gpa": 26.347, "electronic_dielectric_constant": 2.601, "hse06_gap_between_levels_at_gamma_ev": 6.007, "failures": [], "structure_from_the_learned_potential": {"cubic_cell_side_angstrom": 10.527, "positions_angstrom": {"B": [[0.208, 9.476, 0.613], [3.121, 4.028, 2.419], [9.748, 2.701, 5.338], [8.543, 6.021, 3.099], [3.97, 2.818, 0.566], [1.842, 1.116, 5.126], [10.248, 7.414, 4.378], [9.306, 6.239, 8.631], [6.822, 5.607, 7.07], [9.874, 7.767, 6.775], [1.254, 6.457, 5.99], [9.269, 3.851, 2.075], [3.458, 7.626, 0.625], [3.353, 5.508, 6.556], [9.552, 9.154, 2.817], [7.559, 10.432, 2.091], [3.388, 10.232, 7.704], [3.43, 6.552, 2.232], [9.013, 4.666, 6.672], [8.005, 1.18, 8.412], [4.365, 6.086, 4.461], [5.835, 0.101, 8.104], [2.623, 5.368, 8.958], [6.684, 5.363, 9.595], [8.855, 9.86, 6.989], [5.348, 10.362, 3.076], [4.933, 3.91, 5.356], [2.03, 3.093, 9.738]], "Ca": [[0.734, 1.834, 2.251], [6.162, 5.562, 1.757], [5.006, 2.891, 7.984], [0.907, 4.55, 4.042], [1.754, 8.261, 8.576], [5.043, 7.639, 8.342], [7.099, 8.089, 4.977], [9.491, 3.858, 10.012], [7.112, 1.107, 5.117], [0.413, 1.098, 7.897], [3.196, 0.069, 0.32], [8.178, 8.566, 9.872], [0.487, 6.555, 1.023], [7.005, 2.049, 0.557], [3.285, 9.01, 4.358]], "O": [[9.457, 5.019, 7.943], [3.359, 6.024, 7.946], [7.745, 4.917, 6.276], [10.288, 2.541, 4.116], [8.397, 2.133, 9.218], [2.395, 0.055, 8.57], [8.816, 0.065, 8.207], [3.372, 9.098, 6.968], [9.005, 7.381, 7.924], [0.642, 7.069, 7.03], [5.518, 9.788, 4.313], [8.899, 2.655, 1.587], [6.18, 9.521, 8.717], [9.349, 7.322, 5.513], [2.59, 2.497, 0.359], [1.1, 6.954, 4.724], [6.952, 4.386, 10.503], [7.655, 10.309, 0.784], [4.562, 0.519, 7.707], [2.557, 7.667, 1.73], [10.081, 9.214, 6.879], [2.901, 3.986, 9.076], [2.45, 3.12, 3.084], [1.813, 6.041, 9.755], [4.846, 2.144, 10.355], [5.628, 2.801, 5.467], [0.816, 2.784, 9.346], [9.854, 6.379, 3.36], [7.822, 9.771, 6.182], [9.854, 8.763, 1.526], [1.788, 1.754, 6.206], [4.233, 3.741, 1.562], [1.969, 5.298, 6.138], [1.95, 0.369, 4.113], [6.341, 6.775, 6.7], [8.31, 4.699, 2.687], [9.889, 4.059, 5.824], [4.265, 6.941, 3.377], [3.878, 6.542, 5.63], [3.531, 8.418, 10.099], [10.506, 4.342, 1.732], [6.442, 4.907, 8.249], [0.135, 8.907, 9.93], [6.493, 0.663, 2.656], [2.69, 5.36, 2.498], [8.443, 9.946, 3.066], [6.572, 6.681, 9.884], [9.391, 6.216, 9.965], [9.137, 1.802, 6.12], [7.504, 6.857, 3.106], [4.117, 4.292, 6.43], [4.262, 6.552, 0.997], [4.957, 4.851, 4.278], [0.981, 10.488, 1.03], [10.301, 8.735, 3.84], [6.71, 1.195, 7.87], [4.277, 10.208, 2.305]]}}, "structure_relaxed_by_dft": {"cubic_cell_side_angstrom": 10.529, "positions_angstrom": {"B": [[0.228, 9.594, 0.474], [3.187, 4.023, 2.498], [9.595, 2.75, 5.27], [8.513, 5.871, 3.119], [4.072, 2.81, 0.656], [1.501, 0.953, 5.328], [10.23, 7.337, 4.32], [9.366, 6.333, 8.602], [6.821, 5.635, 7.03], [9.873, 7.848, 6.704], [1.243, 6.478, 5.996], [9.31, 3.738, 2.069], [3.5, 7.604, 0.642], [3.313, 5.549, 6.634], [9.551, 9.031, 2.636], [7.532, 10.333, 1.99], [3.455, 10.254, 7.717], [3.438, 6.563, 2.273], [9.023, 4.698, 6.666], [8.085, 1.287, 8.317], [4.302, 6.132, 4.531], [5.874, 0.165, 8.123], [2.653, 5.409, 9.058], [6.732, 5.378, 9.55], [8.841, 9.943, 6.818], [5.308, 10.288, 3.061], [4.836, 3.933, 5.408], [2.124, 3.134, 9.869]], "Ca": [[0.84, 1.771, 2.356], [6.185, 5.452, 1.725], [4.998, 2.934, 8.023], [0.936, 4.504, 4.104], [1.802, 8.251, 8.602], [5.087, 7.657, 8.325], [7.097, 8.086, 4.908], [9.588, 3.948, 9.991], [6.901, 1.117, 5.03], [0.428, 0.89, 8.449], [3.292, 0.057, 0.337], [8.215, 8.612, 9.776], [0.526, 6.478, 1.157], [7.144, 2.022, 0.397], [3.24, 9.053, 4.429]], "O": [[9.464, 5.098, 7.932], [3.324, 6.087, 8.018], [7.755, 4.946, 6.263], [10.293, 2.544, 4.122], [8.642, 2.179, 9.111], [2.542, 0.047, 8.672], [8.808, 0.145, 8.024], [3.381, 9.13, 6.966], [9.026, 7.462, 7.874], [0.659, 7.179, 6.996], [5.474, 9.752, 4.31], [8.975, 2.549, 1.536], [6.207, 9.555, 8.688], [9.341, 7.338, 5.459], [2.693, 2.489, 0.457], [1.075, 6.891, 4.699], [7.058, 4.388, 10.437], [7.693, 10.328, 0.679], [4.619, 0.558, 7.644], [2.558, 7.643, 1.716], [10.061, 9.283, 6.719], [2.996, 4.044, 9.219], [2.525, 3.114, 3.176], [1.823, 6.066, 9.853], [4.939, 2.155, 10.418], [5.496, 2.805, 5.499], [0.911, 2.846, 9.477], [9.822, 6.247, 3.375], [7.774, 9.826, 6.052], [9.912, 8.764, 1.315], [1.312, 1.49, 6.444], [4.327, 3.733, 1.659], [1.935, 5.315, 6.214], [1.806, 0.341, 4.257], [6.342, 6.805, 6.657], [8.306, 4.553, 2.675], [9.899, 4.063, 5.843], [4.191, 6.991, 3.454], [3.832, 6.589, 5.712], [3.586, 8.389, 10.11], [0.007, 4.284, 1.745], [6.416, 4.939, 8.212], [0.096, 9.292, 9.694], [6.465, 0.536, 2.576], [2.711, 5.347, 2.508], [8.369, 9.696, 2.923], [6.628, 6.693, 9.856], [9.514, 6.348, 9.936], [8.721, 1.976, 5.898], [7.464, 6.699, 3.135], [4.07, 4.332, 6.515], [4.328, 6.564, 1.066], [4.856, 4.879, 4.335], [1.049, 10.518, 0.999], [10.336, 8.588, 3.624], [6.713, 1.314, 8.045], [4.197, 10.171, 2.341]]}}, "run_times": ["melt and quench on the learned potential PET-MAD-S 1.6, 3 runs (102 atoms): 3,589 to 3,899 s each on 4 vCPUs (Intel Xeon).", "r²SCAN+rVV10 relaxation in VASP, 6 runs (100 to 102 atoms): 238 to 2,622 s each on 16 vCPUs (AMD EPYC, Intel Xeon).", "r²SCAN response to a field in VASP, 4 runs (100 to 102 atoms): 659 to 5,203 s each on 16 vCPUs (AMD EPYC, Intel Xeon).", "r²SCAN+rVV10 force constants in VASP, 4 runs (100 to 102 atoms): 600 to 981 s each on 16 vCPUs (AMD EPYC).", "r²SCAN+rVV10 elastic constants in VASP, 6 runs (100 to 102 atoms): 822 to 1,180 s each on 16 vCPUs (AMD EPYC, Intel Xeon).", "HSE06 levels in VASP, 4 runs (100 to 102 atoms): 129 to 173 s each on 16 vCPUs (AMD EPYC).", "r²SCAN optical spectrum in VASP, 4 runs (100 to 102 atoms): 381 to 1,322 s each on 16 vCPUs (AMD EPYC, Intel Xeon).", "melt and quench on the learned potential PET-MAD-S 1.6 (with VASP's single points, to correct its pressure), 3 runs (100 to 102 atoms): 3,447 to 8,319 s each on 4 vCPUs (AMD EPYC, Intel Xeon)."]}